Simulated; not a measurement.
{"formula": "C9H5N", "space_group": "P-1", "property": "relaxed structure and formation energy", "method": {"name": "r²SCAN+rVV10", "program": "dft", "known_error": "On molecular and organic crystals with hydrogen in our tests, none with a Hubbard U, it put 14 formation energies 0.1 eV per atom below their measured enthalpies, and made volumes 5% too small, on average. Its competing phases and elements may have used any of our builds. Put on one zero, their energies agreed within 0.13 meV per atom in nine of ten, but about one magnetic run in fifty ended in another state."}, "notes": ["The hull is built from a list of measured and predicted phases of these elements, in the same method. Most of those were relaxed by a learned potential and then loosely by DFT, which in a few left the potential's cell as it was.", "The formation energy leaves out zero-point energy, which matters with so much hydrogen.", "The cohesive energy is relative to free atoms, and not to free molecules.", "An organic compound can lie far above the hull and still keep, since its bonds change only over high barriers.", "A label such as C1 counts that element's sites, in the structure's order.", "The formation energy is relative to graphite, H₂ molecules and N₂ molecules.", "Our list of phases has no other structure of this formula, so none was compared.", "In a crystal of molecules, the gap in r²SCAN+rVV10 was typically 35 to 45% narrower than by G₀W₀ in our tests."], "values": {"formation_energy_eV_per_atom": 0.328, "energy_above_hull_meV_per_atom": 469, "cohesive_energy_eV_per_atom": 5.4, "band_gap_eV": 3.06, "gap_is_direct": false, "least_direct_gap_eV": 3.15, "density_g_per_cm3": 1.31, "volume_Å3_per_atom": 10.72, "magnetic_order": "none", "dimensions_of_bonding": 0, "is_polar": false, "nearest_neighbours_Å": {"C–H": 1.08, "C–C": 1.21, "C–N": 1.34}, "neighbours": {"C1 and C5": "1 H at 1.08 Å and 2 C at 1.38 to 1.40 Å (C–C–C 119°)", "C2 and C3": "1 H at 1.09 Å, 1 N at 1.34 Å and 1 C at 1.38 to 1.39 Å (N–C–C 124°)", "C4": "3 C (2 at 1.40 and 1 at 1.41 Å)", "C6": "2 C at 1.22 and 1.41 Å (179° apart)", "C7 and C9": "2 C at 1.21 to 1.35 Å (178 to 179° apart)", "C8": "1 H at 1.08 Å and 1 C at 1.21 Å", "H1, H2, H3, H4 and H5": "1 C at 1.08 to 1.09 Å", "N": "2 C at 1.34 Å (118° apart)"}, "lowest_mixture_of_other_formulas": [{"formula": "C", "share_of_atoms": 0.567}, {"formula": "NH3", "space_group": "P2_13", "share_of_atoms": 0.267, "formation_energy_eV_per_atom": -0.365, "structure_is_from": "the Materials Project"}, {"formula": "CH4", "space_group": "I-43m", "share_of_atoms": 0.167, "formation_energy_eV_per_atom": -0.258, "structure_is_from": "the Materials Project"}], "energy_above_that_mixture_meV_per_atom": 469}, "measured": ["Measured at 120 K: a = 3.820 Å, b = 8.888 Å, c = 10.310 Å, α = 104.26°, β = 92.74° and γ = 92.27° (Journal of Organic Chemistry, 2006; COD 4022058). The relaxed volume is 5.0% smaller. In the measured cell, the relaxed fractional coordinates put every atom but H within 0.07 Å of its measured place, and every H within 0.17 Å. A measured place of H is often rough, above all where it was found with X-rays, which hardly see H and put it too near the atom that it is bonded to.", "Measured: volume 11.28 Å³/atom (120 K, diffraction).", "Measured: volume 11.57 Å³/atom (173 K, diffraction)."], "structure": {"cell": {"a": 3.731, "b": 8.783, "c": 10.18, "alpha": 104.53, "beta": 93.53, "gamma": 92.66}, "sites": [["C", "2i", 0.0221, 0.3953, 0.193], ["C", "2i", 0.058, 0.1409, 0.2995], ["C", "2i", 0.0778, 0.6029, 0.6779], ["C", "2i", 0.1492, 0.2568, 0.1136], ["C", "2i", 0.1661, 0.1264, 0.1694], ["C", "2i", 0.2596, 0.2495, 0.9823], ["C", "2i", 0.3575, 0.2424, 0.8691], ["C", "2i", 0.4263, 0.7665, 0.3668], ["C", "2i", 0.4683, 0.2361, 0.7442], ["H", "2i", -0.004, 0.501, 0.8456], ["H", "2i", 0.0688, 0.0415, 0.3448], ["H", "2i", 0.1751, 0.4965, 0.6144], ["H", "2i", 0.2645, 0.017, 0.1127], ["H", "2i", 0.3165, 0.7598, 0.4615], ["N", "2i", 0.0619, 0.727, 0.6244]], "relaxed_in": "r²SCAN+rVV10", "before_relaxation": {"source": "a measured one from the Crystallography Open Database", "space_group": "P-1", "cell": {"a": 3.82, "b": 8.888, "c": 10.31, "alpha": 104.26, "beta": 92.74, "gamma": 92.27}, "sites": [["C", "2i", 0.0191, 0.3922, 0.194], ["C", "2i", 0.0562, 0.1418, 0.2989], ["C", "2i", 0.0809, 0.606, 0.6792], ["C", "2i", 0.1469, 0.2568, 0.1161], ["C", "2i", 0.164, 0.1285, 0.1713], ["C", "2i", 0.2589, 0.25, 0.9842], ["C", "2i", 0.3555, 0.243, 0.8737], ["C", "2i", 0.4297, 0.7657, 0.3609], ["C", "2i", 0.4681, 0.2368, 0.7472], ["H", "2i", 0.001, 0.5182, 0.8412], ["H", "2i", 0.06, 0.0509, 0.3389], ["H", "2i", 0.172, 0.5117, 0.6223], ["H", "2i", 0.249, 0.0316, 0.1198], ["H", "2i", 0.331, 0.7634, 0.4472], ["N", "2i", 0.0656, 0.7282, 0.6248]]}}, "notes_on_the_results": {"notes": ["DFT reaches this structure both by itself and after a learned potential has taken the relaxation's first steps. No distortion of lower symmetry was looked for, except any that an order of spins or orbitals brings, so the crystal may be unstable against one.", "The strongest bonds, judged by their lengths, form separate C₉H₅N groups, and the shortest contact between those is H–N at 2.04 Å. Between atoms other than H it is C–N at 3.11 Å.", "No moments survive from a start with parallel spins.", "The band gap is indirect, from a point near k = (0.12, 0.43, −0.45) to the zone-boundary point k = (0, 0.5, 0). The least direct gap lies at the zone-boundary point k = (0, 0.5, 0). Here k is in the reciprocal axes of the conventional cell."]}, "run_times": {"relaxation_and_ground_state": ["The learned potential PET-MAD, first guess at the structure, which DFT may not use (30 atoms): 17 s on 4 vCPUs (Intel Xeon).", "r²SCAN+rVV10 single point, 2 runs (30 atoms, spin-polarised): 8 s (36 k-points) and 13 s (30 k-points) on 16 vCPUs (Intel Xeon).", "r²SCAN+rVV10 relaxation, 4 runs (30 atoms): from 5 s (36 k-points, 2 steps) to 45 s (30 k-points, 14 steps) on 16 vCPUs, summing to 84 s.", "r²SCAN+rVV10 single point with band energies, 3 runs (30 atoms, 36 k-points): from 3 s (bands at 31 k-points) to 19 s (bands at 117 k-points) on 16 vCPUs, summing to 30 s.", "Together these used 37 vCPU-minutes."]}}